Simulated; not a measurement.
{"formula": "Gd(SO4)F", "space_group": "Pnma", "property": "Bader charges", "method": {"name": "r²SCAN, with Bader's analysis of the density", "program": "our DFT code", "known_error": "In our tests on over 100 crystals, our DFT code's and VASP's mean charges of an element differed by 0.01 e in the median, and by about 0.3 e at most, in perchlorates, where our DFT code's match a calculation with all the electrons."}, "notes": ["A Bader charge is not an oxidation state: in a salt it's usually smaller, and in an alloy it also counts how the atoms share the space.", "Our own script averages the atoms' charges, and gives any maximum of the density on a bond between two like atoms of a non-metal or metalloid to those atoms.", "The remaining notes are on the crystal's structure and ground state.", "The gap in r²SCAN is typically 20 to 30% too narrow, by our tests.", "r²SCAN can choose the wrong magnetic order, or give one to a crystal that really has none."], "caution": "The crystal's structure or ground state is in some doubt; see the notes after the results.", "values": {"mean_charges_e": {"Gd": 2.36, "S": 4.13, "O": -1.43, "F": -0.78}, "mean_basin_volumes_Å3": {"Gd": 14.0, "S": 3.4, "O": 15.5, "F": 15.8}}, "structure": {"cell": {"a": 8.449, "b": 7.039, "c": 6.443}, "sites": [["Gd", "4c", 0.0532, 0.25, 0.1496], ["S", "4c", 0.4076, 0.25, 0.8127], ["O", "4c", 0.0177, 0.25, 0.5133], ["O", "4c", 0.243, 0.25, 0.8786], ["O", "8d", 0.0606, 0.5835, 0.1739], ["F", "4c", 0.2927, 0.25, 0.2986]], "relaxed_in": "r²SCAN", "starting_structure": "a calculated one from the Materials Project"}, "ground_state": {"method": "r²SCAN", "program": "our DFT code", "energy_above_hull_meV_per_atom": 0, "magnetic_order": "antiferromagnetic", "kind_of_order_is_decided_in_this_method": false}, "notes_on_the_results": {"notes": ["The remaining notes are on the crystal's structure and ground state.", "The magnetic order is undecided, since the lowest states are too close to rank with confidence.", "The gap depends on the order: in r²SCAN and on the same k-points, another state, with a net moment of 3.5 μB per formula unit, has a gap that is 0.07 eV narrower."]}, "run_times": {"this_property": ["Our DFT code, r²SCAN single point with Bader charges (28 atoms, 96 k-points, spin-polarised): 69 s on 16 vCPUs (AMD EPYC)."]}}